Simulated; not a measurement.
{"series": "Wet etching by NH₃, with 3 further water molecules: Ge(GeH₃)–GeH₃, with H or OH on the centre", "what_changes": "the number of OH groups on the centre", "about": "These values are gathered from the members' own records, and the series may have further members that aren't given here. A pair of members is compared in the methods that have both. The methods disagree on it if two put it in opposite orders, each by more than any stated margin, and it's otherwise too close to tell if one is within that margin. Signs are counted likewise. A percentage is null where the mean size is within the margin. Agreement between methods doesn't show that they're right.", "quantities": [{"quantity": "the free-energy barrier at 25 °C, in kJ/mol, as the largest rise from the separate reactants, their complex or an intermediate", "methods_and_checks": ["Each cluster is a free molecule, whose name gives the bond that breaks after a dash, or as atoms 1 and 2 of its SMILES, and one step's rate isn't a film's etch rate. The functionals' values are def2-TZVPD single points by PySCF 2.15.1, in SMD water unless another continuum is named, on B3LYP-D4's structures, which a learned potential proposed, and with B3LYP-D4's vibrations. Any CCSD(T) is Psi4 1.11's DLPNO, with MP2's correction to the basis limit and ωB97M-V's solvation. The separate reactants are the cluster alone, and the etchant with its waters, each at 1 mol/L but for water, which is pure. Every method's barrier is along the path whose top is the lowest found by ωB97M-V, though it may start from a minimum beside that path, and every method's highest free energy is on that same path, which needn't be the lowest by the other methods. These calculations missed their check against measurements. ωB97M-V's barriers are 13 kJ/mol (17%) off on average for molecules in water, and order 49 of 53 clearly different pairs rightly, but its differences are about as far off as the measured ones are large. Against films' etch rates it's 27 kJ/mol (30%) off for Si, Ge and their compounds, and 44 (54%) too low for metals' oxides. It orders only 24 of 35 clear pairs of films rightly, and wrongly makes nitride faster than silica in dilute HF, and Ge slower than Si in H₂O₂."], "members": [{"member": "GeH₂(GeH₃)–GeH₃", "note": "Direct.", "ωB97M-V": 154.5, "PBE0-D3(BJ)": 152.9, "r²SCAN-D4": 147.7, "LC-ωPBE-D3(BJ)": 162.4, "ωB97M-V in C-PCM": 163.5}, {"member": "Ge(GeH₃)(OH)₂–GeH₃", "note": "Direct.", "ωB97M-V": 131.7, "PBE0-D3(BJ)": 122.7, "r²SCAN-D4": 117.5, "LC-ωPBE-D3(BJ)": 135.7, "ωB97M-V in C-PCM": 135.1}], "agreement": {"margin": 4.0, "all methods": {"on_each_member's_sign": {"agree": 2, "disagree": 0}, "on_each_pair's_order": {"agree": 1, "disagree": 0}}, "PBE0-D3(BJ) against ωB97M-V": {"on_each_member's_sign": {"agree": 2, "disagree": 0}, "on_each_pair's_order": {"agree": 1, "disagree": 0}, "mean_difference": -5.3, "mean_absolute_difference_as_percent_of_the_mean_size": 3.7, "mean_absolute_difference_in_changes_between_members_as_percent_of_their_mean_size": 32.5}, "r²SCAN-D4 against ωB97M-V": {"on_each_member's_sign": {"agree": 2, "disagree": 0}, "on_each_pair's_order": {"agree": 1, "disagree": 0}, "mean_difference": -10.5, "mean_absolute_difference_as_percent_of_the_mean_size": 7.3, "mean_absolute_difference_in_changes_between_members_as_percent_of_their_mean_size": 32.5}, "LC-ωPBE-D3(BJ) against ωB97M-V": {"on_each_member's_sign": {"agree": 2, "disagree": 0}, "on_each_pair's_order": {"agree": 1, "disagree": 0}, "mean_difference": 5.95, "mean_absolute_difference_as_percent_of_the_mean_size": 4.2, "mean_absolute_difference_in_changes_between_members_as_percent_of_their_mean_size": 17.1}, "ωB97M-V in C-PCM against ωB97M-V": {"on_each_member's_sign": {"agree": 2, "disagree": 0}, "on_each_pair's_order": {"agree": 1, "disagree": 0}, "mean_difference": 6.2, "mean_absolute_difference_as_percent_of_the_mean_size": 4.3, "mean_absolute_difference_in_changes_between_members_as_percent_of_their_mean_size": 24.6}}}, {"quantity": "the path's highest free energy above the separate reactants at 25 °C, in kJ/mol", "methods_and_checks": ["Each cluster is a free molecule, whose name gives the bond that breaks after a dash, or as atoms 1 and 2 of its SMILES, and one step's rate isn't a film's etch rate. The functionals' values are def2-TZVPD single points by PySCF 2.15.1, in SMD water unless another continuum is named, on B3LYP-D4's structures, which a learned potential proposed, and with B3LYP-D4's vibrations. Any CCSD(T) is Psi4 1.11's DLPNO, with MP2's correction to the basis limit and ωB97M-V's solvation. The separate reactants are the cluster alone, and the etchant with its waters, each at 1 mol/L but for water, which is pure. Every method's barrier is along the path whose top is the lowest found by ωB97M-V, though it may start from a minimum beside that path, and every method's highest free energy is on that same path, which needn't be the lowest by the other methods. These calculations missed their check against measurements. ωB97M-V's barriers are 13 kJ/mol (17%) off on average for molecules in water, and order 49 of 53 clearly different pairs rightly, but its differences are about as far off as the measured ones are large. Against films' etch rates it's 27 kJ/mol (30%) off for Si, Ge and their compounds, and 44 (54%) too low for metals' oxides. It orders only 24 of 35 clear pairs of films rightly, and wrongly makes nitride faster than silica in dilute HF, and Ge slower than Si in H₂O₂."], "members": [{"member": "GeH₂(GeH₃)–GeH₃", "ωB97M-V": 154.5, "PBE0-D3(BJ)": 152.9, "r²SCAN-D4": 147.7, "LC-ωPBE-D3(BJ)": 162.4, "ωB97M-V in C-PCM": 163.5}, {"member": "Ge(GeH₃)(OH)₂–GeH₃", "ωB97M-V": 131.7, "PBE0-D3(BJ)": 122.7, "r²SCAN-D4": 117.5, "LC-ωPBE-D3(BJ)": 135.7, "ωB97M-V in C-PCM": 135.1}], "agreement": {"margin": 4.0, "all methods": {"on_each_member's_sign": {"agree": 2, "disagree": 0}, "on_each_pair's_order": {"agree": 1, "disagree": 0}}, "PBE0-D3(BJ) against ωB97M-V": {"on_each_member's_sign": {"agree": 2, "disagree": 0}, "on_each_pair's_order": {"agree": 1, "disagree": 0}, "mean_difference": -5.3, "mean_absolute_difference_as_percent_of_the_mean_size": 3.7, "mean_absolute_difference_in_changes_between_members_as_percent_of_their_mean_size": 32.5}, "r²SCAN-D4 against ωB97M-V": {"on_each_member's_sign": {"agree": 2, "disagree": 0}, "on_each_pair's_order": {"agree": 1, "disagree": 0}, "mean_difference": -10.5, "mean_absolute_difference_as_percent_of_the_mean_size": 7.3, "mean_absolute_difference_in_changes_between_members_as_percent_of_their_mean_size": 32.5}, "LC-ωPBE-D3(BJ) against ωB97M-V": {"on_each_member's_sign": {"agree": 2, "disagree": 0}, "on_each_pair's_order": {"agree": 1, "disagree": 0}, "mean_difference": 5.95, "mean_absolute_difference_as_percent_of_the_mean_size": 4.2, "mean_absolute_difference_in_changes_between_members_as_percent_of_their_mean_size": 17.1}, "ωB97M-V in C-PCM against ωB97M-V": {"on_each_member's_sign": {"agree": 2, "disagree": 0}, "on_each_pair's_order": {"agree": 1, "disagree": 0}, "mean_difference": 6.2, "mean_absolute_difference_as_percent_of_the_mean_size": 4.3, "mean_absolute_difference_in_changes_between_members_as_percent_of_their_mean_size": 24.6}}}, {"quantity": "the free energy of the whole reaction with the neutral reagent, between separate molecules with no explicit water at 25 °C, in kJ/mol", "methods_and_checks": ["Each cluster is a free molecule, whose name gives the bond that breaks after a dash, or as atoms 1 and 2 of its SMILES, and one step's rate isn't a film's etch rate. The functionals' values are def2-TZVPD single points by PySCF 2.15.1, in SMD water unless another continuum is named, on B3LYP-D4's structures, which a learned potential proposed, and with B3LYP-D4's vibrations. Any CCSD(T) is Psi4 1.11's DLPNO, with MP2's correction to the basis limit and ωB97M-V's solvation. The separate reactants are the cluster alone, and the etchant with its waters, each at 1 mol/L but for water, which is pure.", "Against eight measured equilibria, ωB97M-V's net reactions are 28 kJ/mol (109%) too favourable for the four in which HF replaces a borate's OH, and 6 (47%) off on average for the rest."], "members": [{"member": "GeH₂(GeH₃)–GeH₃", "ωB97M-V": 37.1, "PBE0-D3(BJ)": 45.5, "r²SCAN-D4": 39.5, "LC-ωPBE-D3(BJ)": 39.4, "CCSD(T)": 40.4, "ωB97M-V in C-PCM": 38.5}, {"member": "Ge(GeH₃)(OH)₂–GeH₃", "ωB97M-V": 4.7, "PBE0-D3(BJ)": 14.1, "r²SCAN-D4": 7.5, "LC-ωPBE-D3(BJ)": 5.5, "CCSD(T)": 7.6, "ωB97M-V in C-PCM": 4.6}], "agreement": {"margin": 4.0, "all methods": {"on_each_member's_sign": {"agree": 2, "disagree": 0}, "on_each_pair's_order": {"agree": 1, "disagree": 0}}, "PBE0-D3(BJ) against ωB97M-V": {"on_each_member's_sign": {"agree": 2, "disagree": 0}, "on_each_pair's_order": {"agree": 1, "disagree": 0}, "mean_difference": 8.9, "mean_absolute_difference_as_percent_of_the_mean_size": 42.6, "mean_absolute_difference_in_changes_between_members_as_percent_of_their_mean_size": 3.1}, "r²SCAN-D4 against ωB97M-V": {"on_each_member's_sign": {"agree": 2, "disagree": 0}, "on_each_pair's_order": {"agree": 1, "disagree": 0}, "mean_difference": 2.6, "mean_absolute_difference_as_percent_of_the_mean_size": 12.4, "mean_absolute_difference_in_changes_between_members_as_percent_of_their_mean_size": 1.2}, "LC-ωPBE-D3(BJ) against ωB97M-V": {"on_each_member's_sign": {"agree": 2, "disagree": 0}, "on_each_pair's_order": {"agree": 1, "disagree": 0}, "mean_difference": 1.55, "mean_absolute_difference_as_percent_of_the_mean_size": 7.4, "mean_absolute_difference_in_changes_between_members_as_percent_of_their_mean_size": 4.6}, "CCSD(T) against ωB97M-V": {"on_each_member's_sign": {"agree": 2, "disagree": 0}, "on_each_pair's_order": {"agree": 1, "disagree": 0}, "mean_difference": 3.1, "mean_absolute_difference_as_percent_of_the_mean_size": 14.8, "mean_absolute_difference_in_changes_between_members_as_percent_of_their_mean_size": 1.2}, "ωB97M-V in C-PCM against ωB97M-V": {"on_each_member's_sign": {"agree": 2, "disagree": 0}, "on_each_pair's_order": {"agree": 1, "disagree": 0}, "mean_difference": 0.65, "mean_absolute_difference_as_percent_of_the_mean_size": 3.6, "mean_absolute_difference_in_changes_between_members_as_percent_of_their_mean_size": 4.6}}}]}